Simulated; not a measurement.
{"formula": "ThNiSiH", "space_group": "P3m1", "property": "orbital make-up of the electronic states", "method": {"name": "r²SCAN, with Löwdin's projections of the states", "program": "our DFT code", "known_error": "In our tests on 61 crystals, our DFT code and VASP agreed within 0.05 eV on a centre and 1 point on a share nine times in ten, but another choice of orbitals often changes a share by 10 to 60% of itself, and typically moves a centre by 0.1 eV, or by 0.3 for an early metal's d and 0.7 for a metal's p."}, "notes": ["Our DFT code projects the states on free atoms' orbitals, made orthogonal by Löwdin's method, and our own script averages over energy, so counts and shares are approximate.", "A shell's centre is the mean energy of the middle 80% of its filled states, over all its element's atoms, and its marks are the means around their 10% and 90% points. Its count includes its share of the bonds, so a formally empty shell has one too.", "Energies are from the Fermi level, and states are counted down to −12 eV, or −17 for Th 6d and Si 3p. A shell may have gaps between its marks, so its centre is a mean and needn't be a level. Weight in a distant band can pull a mark far out, and the centre too.", "Densities of states are of both spins, and are converged to about 5%, except beside narrow peaks and in dips. Those at the Fermi level are averaged over about 0.1 eV, so beside a steep edge they take in its tail.", "The rest of the states lies in shells that aren't named, such as most elements' outer s, or in no orbital, as between the atoms. Most metals' empty p shells aren't projected on, so their neighbours' counts and shares take in part of that weight.", "The d shell of Th is wide enough to take in part of the neighbours' states, so its weight in the filled states and at the Fermi level can be too high.", "The f shell of Th is empty in the free atom, so its count is mixed in from other states, and its weight in the filled states and at the Fermi level depends much on the projection.", "These states are calculated without spin–orbit coupling, which would split Th 5f and Th 6d."], "structure": {"cell": {"a": 4.113, "c": 4.112}, "sites": [["Th", "1a", 0, 0, 0], ["Ni", "1b", "1/3", "2/3", 0.4711], ["Si", "1c", "2/3", "1/3", 0.5124], ["H", "1b", "1/3", "2/3", 0.0798]], "relaxed_in": "r²SCAN", "starting_structure": "a calculated one from the Alexandria database"}, "values": {"filled_shells": {"Th 6d": {"electrons_per_atom": 2.8, "centre_eV": -2.94, "lower_mark_eV": -7.2, "upper_mark_eV": -0.4}, "Th 5f": {"electrons_per_atom": 0.6, "centre_eV": -1.71, "lower_mark_eV": -5.3, "upper_mark_eV": -0.3}, "Ni 3d": {"electrons_per_atom": 8.8, "centre_eV": -2.03, "lower_mark_eV": -3.4, "upper_mark_eV": -0.7}, "Si 3p": {"electrons_per_atom": 3.0, "centre_eV": -2.28, "lower_mark_eV": -4.3, "upper_mark_eV": -0.4}, "H 1s": {"electrons_per_atom": 1.0, "centre_eV": -5.59, "lower_mark_eV": -6.7, "upper_mark_eV": -2.2}}, "states_at_the_fermi_level_per_eV_per_atom": 0.42, "mean_states_per_eV_per_atom_in_ranges_from_the_fermi_level": {"−1.5 to 0 eV": 0.83, "−0.3 to 0 eV": 0.57, "0 to 0.3 eV": 0.35, "0 to 1.5 eV": 0.28}, "shares_at_the_fermi_level_percent": {"Th 6d": 32, "Ni 3d": 31, "Si 3p": 21, "Th 5f": 10, "H 1s": 1, "the rest": 5}, "states_at_the_fermi_level_per_eV_per_atom_of_its_element": {"Th 6d": 0.53, "Th 5f": 0.17, "Ni 3d": 0.51, "Si 3p": 0.35, "H 1s": 0.024}}, "ground_state": {"method": "r²SCAN", "program": "our DFT code", "energy_above_hull_meV_per_atom": 0, "magnetic_order": "none"}, "notes_on_the_results": {"notes": ["Within 1.5 eV of the Fermi level the density of states, per eV and atom and averaged over about 0.1 eV, is highest (1.27) at −0.65 eV. It stays above half of that from −1.53 to −0.28 eV, which reaches beyond those 1.5 eV. Within 1.5 eV of the Fermi level it is lowest (0.042) at +0.85 eV."]}, "run_times": {"this_property": ["Our DFT code, r²SCAN single point with density of states (4 atoms, 900 k-points, 5,184-point k-mesh for the density of states): 56 s on 4 vCPUs (Intel Xeon)."]}}